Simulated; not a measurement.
{"formula": "KC3O4N3", "space_group": "C2/m", "property": "elastic stiffness", "method": {"name": "r²SCAN, from the stresses under strains of about 1% with the atoms relaxed, at 0 K", "program": "dft", "known_error": "In our tests of r²SCAN on semiconductors and insulators without moments, the bulk modulus was typically 6% from the measured one (167 crystals), and the shear modulus 4%, mostly too high (57)."}, "notes": ["The constants are the independent ones, in Voigt's notation, with x along a and y in the plane of a and b.", "The first three moduli are a polycrystal's, as Hill's means of Reuss's and Voigt's bounds, and they give the sound speeds and the Debye temperature. The hydrostatic bulk modulus is a single crystal's, in the limit of zero pressure. The minimum conductivity is Cahill's estimate of what vibrations alone would carry in the same solid fully disordered, at high temperature, and isn't the crystal's.", "An elastically stable crystal can still have unstable vibrations.", "The remaining notes are on the crystal's structure and ground state.", "The gap in r²SCAN is typically 20 to 30% too narrow, by our tests."], "caution": "Some of these results are doubtful; see the notes after them.", "structure": {"cell": {"a": 11.751, "b": 9.658, "c": 5.267, "beta": 112.05}, "sites": [["K", "4i", 0.1654, 0, 0.3703], ["C", "4g", 0, 0.4262, 0], ["C", "8j", 0.081, 0.3893, 0.8661], ["O", "8j", 0.0534, 0.1553, 0.8117], ["O", "8j", 0.1917, 0.2518, 0.6901], ["N", "4i", 0.3708, 0, 0.2082], ["N", "8j", 0.1105, 0.2586, 0.7871]], "relaxed_in": "r²SCAN", "starting_structure": "a measured one from the Crystallography Open Database"}, "values": {"bulk_modulus_GPa": 21.8, "shear_modulus_GPa": 8.6, "young_modulus_GPa": 22.9, "poisson_ratio": 0.33, "elastically_stable": true, "elastic_constants_GPa": {"C11": 53.7, "C12": 18.6, "C13": 22.7, "C22": 83.2, "C23": 9.3, "C33": 18.8, "C44": 3.7, "C55": 11.2, "C66": 8.6, "C15": -14.8, "C25": -3.9, "C35": -5.5, "C46": -2.0}, "density_g_per_cm3": 2.17, "hydrostatic_bulk_modulus_GPa": 15.1, "bulk_modulus_bounds_GPa": [15.1, 28.5], "shear_modulus_bounds_GPa": [5.6, 11.7], "universal_anisotropy_index": 6.4, "bulk_over_shear_modulus": 2.53, "young_moduli_along_x_y_z_GPa": [18.8, 76.4, 9.1], "linear_compressibilities_along_x_y_z_per_TPa": [-0.13, 6.91, 59.1], "longitudinal_sound_speed_km_per_s": 3.92, "transverse_sound_speed_km_per_s": 2.0, "mean_sound_speed_km_per_s": 2.24, "debye_temperature_K": 286, "minimum_lattice_thermal_conductivity_W_per_m_K": 0.81}, "ground_state": {"method": "r²SCAN", "program": "dft", "energy_above_hull_meV_per_atom": 700, "magnetic_order": "none"}, "notes_on_the_results": {"notes": ["The crystal is so anisotropic that its polycrystal's moduli are only a rough guide."]}, "run_times": {"this_property": ["r²SCAN relaxation in a fixed cell for the elastic constants, 9 runs (22 atoms, 75 k-points): from 9 s (2 steps) to 32 s (8 steps) on 16 vCPUs (AMD EPYC), summing to 3.2 min."]}}